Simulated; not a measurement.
{"formula": "SrNiPtSi2", "space_group": "I-4m2", "property": "plasma frequency and Fermi velocity", "method": {"name": "r²SCAN", "program": "The DFT code and BoltzTraP2 26.3.1", "known_error": "In our tests on 28 metals, its plasma frequencies missed the measured ones by 13% in the median and were mostly too high, most of all in the magnets Fe and FeSn, at 1.7 and 2.6 times the measured."}, "notes": ["BoltzTraP2 interpolated the bands from 210 irreducible k-points. The sums over the Fermi surface are at 300 K, without spin–orbit coupling. The plasma frequency is Drude's, unscreened. All electrons are taken to have one mean free path λ, which isn't calculated. Correlations that make electrons heavier are left out."], "values": {"plasma_frequency_eV": 5.15, "rms_fermi_velocity_1e5_m_per_s": 5.71, "resistivity_times_mean_free_path_1e-16_ohm_m2": 11.0, "lowest_plasma_frequency_eV": 4.97, "highest_plasma_frequency_eV": 5.24, "resistivity_times_mean_free_path_along_best_axis_1e-16_ohm_m2": 9.97, "resistivity_times_mean_free_path_along_worst_axis_1e-16_ohm_m2": 13.7}, "structure": {"cell": {"a": 4.158, "c": 10.159}, "sites": [["Sr", "2a", 0, 0, 0], ["Ni", "2c", 0, 0.5, 0.25], ["Pt", "2d", 0, 0.5, 0.75], ["Si", "4e", 0, 0, 0.3677]], "relaxed_in": "r²SCAN", "starting_structure": "a calculated one from the Alexandria database"}, "ground_state": {"method": "r²SCAN", "program": "dft", "energy_above_hull_meV_per_atom": 102, "magnetic_order": "none"}, "notes_on_the_results": {"notes": ["The plasma frequency is 5.24 eV in the ab plane and 4.97 along c, with a root mean square of 5.15. On their own k-mesh, these sums have 0.55 states per eV and atom at the Fermi level.", "The resistivity times λ is 9.97 × 10⁻¹⁶ Ω m² in the ab plane and 13.7 along c, with a harmonic mean of 11.0."]}, "run_times": {"this_property": ["r²SCAN single point with band energies, 3 runs (5 atoms, 512 k-points): from 22 s (bands at 89 k-points) to 33 s (bands at 210 k-points) on 4 vCPUs (Intel Xeon), summing to 87 s.", "BoltzTraP2, band interpolation and Boltzmann transport, 2 runs (5 atoms, 4 bands): 7 s (89 irreducible k-points) and 7 s (210 irreducible k-points) on 4 vCPUs (AMD EPYC).", "Together these used 6.7 vCPU-minutes."]}}